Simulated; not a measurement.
{"formula": "AlTi4N3", "space_group": "P6_3/mmc", "property": "orbital make-up of the electronic states", "method": {"name": "r²SCAN, with Löwdin's projections of the states", "program": "our DFT code", "known_error": "In our tests on 61 crystals, our DFT code and VASP agreed within 0.05 eV on a centre and 1 point on a share nine times in ten, but another choice of orbitals often changes a share by 10 to 60% of itself, and typically moves a centre by 0.1 eV, or by 0.3 for an early metal's d and 0.7 for a metal's p."}, "notes": ["Our DFT code projects the states on free atoms' orbitals, made orthogonal by Löwdin's method, and our own script averages over energy, so counts and shares are approximate.", "A shell's centre is the mean energy of the middle 80% of its filled states, over all its element's atoms, and its marks are the means around their 10% and 90% points. Its count includes its share of the bonds, so a formally empty shell has one too.", "What a shell has below the lowest energy that is counted, as in the 2s bands of N, O and F, is left out, so its count can be short.", "Energies are from the Fermi level, and states are counted down to −12 eV. A shell may have gaps between its marks, so its centre is a mean and needn't be a level. Weight in a distant band can pull a mark far out, and the centre too.", "Densities of states are of both spins, and are converged to about 5%, except beside narrow peaks and in dips. Those at the Fermi level are averaged over about 0.1 eV, so beside a steep edge they take in its tail.", "The rest of the states lies in shells that aren't named, such as most elements' outer s, or in no orbital, as between the atoms. Most metals' empty p shells aren't projected on, so their neighbours' counts and shares take in part of that weight."], "caution": "The crystal's structure or ground state is in some doubt; see the notes after the results.", "values": {"filled_shells": {"Al 3p": {"electrons_per_atom": 2.3, "centre_eV": -3.03, "lower_mark_eV": -6.8, "upper_mark_eV": -1.2}, "Ti 3d": {"electrons_per_atom": 2.6, "centre_eV": -3.24, "lower_mark_eV": -6.5, "upper_mark_eV": -0.5}, "N 2p": {"electrons_per_atom": 4.2, "centre_eV": -5.61, "lower_mark_eV": -7.1, "upper_mark_eV": -4.1}}, "states_at_the_fermi_level_per_eV_per_atom": 0.15, "mean_states_per_eV_per_atom_in_ranges_from_the_fermi_level": {"−1.5 to 0 eV": 0.38, "−0.3 to 0 eV": 0.22, "0 to 0.3 eV": 0.23, "0 to 1.5 eV": 0.61}, "shares_at_the_fermi_level_percent": {"Ti 3d": 91, "N 2p": 5, "Al 3p": 2, "the rest": 2}, "states_at_the_fermi_level_per_eV_per_atom_of_its_element": {"Al 3p": 0.025, "Ti 3d": 0.27, "N 2p": 0.018}}, "structure": {"cell": {"a": 2.98, "c": 23.405}, "sites": [["Al", "2c", "1/3", "2/3", 0.25], ["Ti", "4e", 0, 0, 0.1544], ["Ti", "4f", "1/3", "2/3", 0.0539], ["N", "2a", 0, 0, 0], ["N", "4f", "1/3", "2/3", 0.6052]], "relaxed_in": "r²SCAN", "starting_structure": "a measured one from the Crystallography Open Database"}, "ground_state": {"method": "r²SCAN", "program": "our DFT code", "energy_above_hull_meV_per_atom": 0, "magnetic_order": "none"}, "notes_on_the_results": {"notes": ["Within 1.5 eV of the Fermi level the density of states, per eV and atom and averaged over about 0.1 eV, is highest (1.03) at the upper end of that range. Within 1.5 eV of the Fermi level it is lowest (0.14) at +0.05 eV.", "The remaining notes are on the crystal's structure and ground state.", "The ground state's bands, in r²SCAN, touch or overlap only slightly, and that functional can close a real gap."]}, "run_times": {"this_property": ["Our DFT code, r²SCAN single point with density of states (16 atoms, 588 k-points, 1,875-point k-mesh for the density of states): 19 s on 16 vCPUs (Intel Xeon)."]}}